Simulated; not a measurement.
{"series": "A film of wurtzite Al₀.₆₇Sc₀.₃₃N (0001), 8 cation planes thick, at the polar bulk's lattice, between two like electrodes, with 1 N added for each outermost cation at the top face", "what_changes": "both electrodes", "about": "These values are gathered from the members' own records, and the series may have further members that aren't given here. A pair of members is compared in the methods that have both. The methods disagree on it if two put it in opposite orders, each by more than any stated margin, and it's otherwise too close to tell if one is within that margin. Signs are counted likewise. A percentage is null where the mean size is within the margin. Agreement between methods doesn't show that they're right.", "quantities": [{"quantity": "the electron barrier at the top electrode, with the polarisation pointing towards it, with HSE06's band edges, in eV", "methods_and_checks": ["Each is a shorted, periodic stack at 0 K, relaxed in r²SCAN+rVV10 in VASP from one domain, with interfaces that the learned potential PET-MAD proposed. The other methods are single points on that structure. The electrodes are strained onto the film, by amounts and in cells that can differ between members. An alloy is one ordered arrangement. A stack with an electrode of pure Fe, Co or Ni has collinear spin, and any other has no spin, even if it's magnetic. A barrier is the distance from the Fermi level to the film's band edge, extrapolated to its outermost cations along the straight line of the electrostatic potential at its middle's atoms, whose slope is the field. In a polar (001) fluorite that line is fitted with a tail from each face, which falls to 31% a plane, so its field is the one that the middle would have without the faces' distortions. The values with HSE06's edges are r²SCAN+rVV10's, moved by HSE06's shift of the edge in the film's bulk, so for one bulk their changes are r²SCAN+rVV10's own. These ideal interfaces miss our marks against measured ones, which are rough, oxidised and full of defects. Our 52 barriers with HSE06's edges are a mean of 0.6 eV (28%) off, counting three that we couldn't calculate as wholly wrong, and their changes between electrodes 0.47 eV (94%), with 71% of signs right. In GaN the Fermi level always came out too near the valence band, by up to 1.2 eV. In our own tests, HSE06 in the whole stack differed from its edges alone by a mean of 0.15 eV, and by up to 0.7 (25%). An electrode twice as thick moved two stacks' barriers by up to 0.07 eV (3%), and Quantum ESPRESSO matched VASP's PBEsol barriers to a mean of 0.01 eV (under 1%). Faces of nearly the same energy can have very different barriers, and the search can miss a lower one. Between HfO₂, Hf₀.₅Zr₀.₅O₂ and ZrO₂ on one electrode, beyond the usual shift between those films, 30% of the barriers differed by over 0.25 eV (14% of their mean), and the worst by 2.5 eV, which can reverse the change on switching. So such a difference may come from the face that was found, and not from the film or electrode."], "members": [{"member": "Al(111)", "note": "Its cell has 28 Å², with an electrode strained by up to 1%. It has doubts on a distorted electrode and carriers that may spill into the film in r²SCAN+rVV10.", "HSE06's edges on r²SCAN+rVV10's line-up": 0.38}, {"member": "Mo(110)", "note": "Its cell has 83 Å², with an electrode strained by up to 4%. It has doubts on a distorted electrode.", "HSE06's edges on r²SCAN+rVV10's line-up": 2.39}, {"member": "Pt(111)", "note": "Its cell has 28 Å², with an electrode strained by up to 2%. ", "HSE06's edges on r²SCAN+rVV10's line-up": 2.08}, {"member": "Ru(0001)", "note": "Its cell has 83 Å², with an electrode strained by up to 1%.", "HSE06's edges on r²SCAN+rVV10's line-up": 2.31}, {"member": "Ti-ended TiN(111)", "note": "Its cell has 28 Å², with an electrode strained by up to 6%. It has doubts on a distorted electrode.", "HSE06's edges on r²SCAN+rVV10's line-up": 2.38}, {"member": "W(110)", "note": "Its cell has 83 Å², with an electrode strained by up to 5%. It has doubts on a distorted electrode.", "HSE06's edges on r²SCAN+rVV10's line-up": 2.27}]}, {"quantity": "the electron barrier at the top electrode, with the polarisation pointing towards it, in eV", "methods_and_checks": ["Each is a shorted, periodic stack at 0 K, relaxed in r²SCAN+rVV10 in VASP from one domain, with interfaces that the learned potential PET-MAD proposed. The other methods are single points on that structure. The electrodes are strained onto the film, by amounts and in cells that can differ between members. An alloy is one ordered arrangement. A stack with an electrode of pure Fe, Co or Ni has collinear spin, and any other has no spin, even if it's magnetic. A barrier is the distance from the Fermi level to the film's band edge, extrapolated to its outermost cations along the straight line of the electrostatic potential at its middle's atoms, whose slope is the field. In a polar (001) fluorite that line is fitted with a tail from each face, which falls to 31% a plane, so its field is the one that the middle would have without the faces' distortions. These ideal interfaces miss our marks against measured ones, which are rough, oxidised and full of defects. Our 52 barriers with HSE06's edges are a mean of 0.6 eV (28%) off, counting three that we couldn't calculate as wholly wrong, and their changes between electrodes 0.47 eV (94%), with 71% of signs right. In GaN the Fermi level always came out too near the valence band, by up to 1.2 eV. In our own tests, HSE06 in the whole stack differed from its edges alone by a mean of 0.15 eV, and by up to 0.7 (25%). An electrode twice as thick moved two stacks' barriers by up to 0.07 eV (3%), and Quantum ESPRESSO matched VASP's PBEsol barriers to a mean of 0.01 eV (under 1%). Faces of nearly the same energy can have very different barriers, and the search can miss a lower one. Between HfO₂, Hf₀.₅Zr₀.₅O₂ and ZrO₂ on one electrode, beyond the usual shift between those films, 30% of the barriers differed by over 0.25 eV (14% of their mean), and the worst by 2.5 eV, which can reverse the change on switching. So such a difference may come from the face that was found, and not from the film or electrode."], "members": [{"member": "Al(111)", "note": "Its cell has 28 Å², with an electrode strained by up to 1%. It has doubts on a distorted electrode and carriers that may spill into the film in r²SCAN+rVV10.", "PBEsol": -0.11, "LDA": -0.15, "RPBE": -0.03, "TASK": 0.32}, {"member": "Mo(110)", "note": "Its cell has 83 Å², with an electrode strained by up to 4%. It has doubts on a distorted electrode.", "r²SCAN+rVV10": 2.06, "PBEsol": 1.75, "LDA": 1.72, "RPBE": 1.85, "TASK": 2.51}, {"member": "Pt(111)", "note": "Its cell has 28 Å², with an electrode strained by up to 2%. ", "r²SCAN+rVV10": 1.75, "PBEsol": 1.44, "LDA": 1.41, "RPBE": 1.52, "TASK": 2.2}, {"member": "Ru(0001)", "note": "Its cell has 83 Å², with an electrode strained by up to 1%.", "r²SCAN+rVV10": 1.97, "PBEsol": 1.65, "LDA": 1.62, "RPBE": 1.75, "TASK": 2.43}, {"member": "Ti-ended TiN(111)", "note": "Its cell has 28 Å², with an electrode strained by up to 6%. It has doubts on a distorted electrode.", "r²SCAN+rVV10": 2.04, "PBEsol": 1.74, "LDA": 1.7, "RPBE": 1.83, "TASK": 2.46}, {"member": "W(110)", "note": "Its cell has 83 Å², with an electrode strained by up to 5%. It has doubts on a distorted electrode.", "r²SCAN+rVV10": 1.93, "PBEsol": 1.63, "LDA": 1.6, "RPBE": 1.72, "TASK": 2.38}]}, {"quantity": "the electron barrier at the top electrode, with the polarisation pointing away from it, with HSE06's band edges, in eV", "methods_and_checks": ["Each is a shorted, periodic stack at 0 K, relaxed in r²SCAN+rVV10 in VASP from one domain, with interfaces that the learned potential PET-MAD proposed. The other methods are single points on that structure. The electrodes are strained onto the film, by amounts and in cells that can differ between members. An alloy is one ordered arrangement. A stack with an electrode of pure Fe, Co or Ni has collinear spin, and any other has no spin, even if it's magnetic. A barrier is the distance from the Fermi level to the film's band edge, extrapolated to its outermost cations along the straight line of the electrostatic potential at its middle's atoms, whose slope is the field. In a polar (001) fluorite that line is fitted with a tail from each face, which falls to 31% a plane, so its field is the one that the middle would have without the faces' distortions. The values with HSE06's edges are r²SCAN+rVV10's, moved by HSE06's shift of the edge in the film's bulk, so for one bulk their changes are r²SCAN+rVV10's own. These ideal interfaces miss our marks against measured ones, which are rough, oxidised and full of defects. Our 52 barriers with HSE06's edges are a mean of 0.6 eV (28%) off, counting three that we couldn't calculate as wholly wrong, and their changes between electrodes 0.47 eV (94%), with 71% of signs right. In GaN the Fermi level always came out too near the valence band, by up to 1.2 eV. In our own tests, HSE06 in the whole stack differed from its edges alone by a mean of 0.15 eV, and by up to 0.7 (25%). An electrode twice as thick moved two stacks' barriers by up to 0.07 eV (3%), and Quantum ESPRESSO matched VASP's PBEsol barriers to a mean of 0.01 eV (under 1%). Faces of nearly the same energy can have very different barriers, and the search can miss a lower one. Between HfO₂, Hf₀.₅Zr₀.₅O₂ and ZrO₂ on one electrode, beyond the usual shift between those films, 30% of the barriers differed by over 0.25 eV (14% of their mean), and the worst by 2.5 eV, which can reverse the change on switching. So such a difference may come from the face that was found, and not from the film or electrode."], "members": [{"member": "Al(111)", "note": "Its cell has 28 Å², with an electrode strained by up to 1%. It has doubts on a distorted electrode and carriers that may spill into the film in r²SCAN+rVV10.", "HSE06's edges on r²SCAN+rVV10's line-up": 1.86}, {"member": "Mo(110)", "note": "Its cell has 83 Å², with an electrode strained by up to 4%. It has doubts on a distorted electrode.", "HSE06's edges on r²SCAN+rVV10's line-up": 2.47}, {"member": "Pt(111)", "note": "Its cell has 28 Å², with an electrode strained by up to 2%. ", "HSE06's edges on r²SCAN+rVV10's line-up": 2.58}, {"member": "Ru(0001)", "note": "Its cell has 83 Å², with an electrode strained by up to 1%.", "HSE06's edges on r²SCAN+rVV10's line-up": 2.82}, {"member": "Ti-ended TiN(111)", "note": "Its cell has 28 Å², with an electrode strained by up to 6%. It has doubts on a distorted electrode.", "HSE06's edges on r²SCAN+rVV10's line-up": 2.42}, {"member": "W(110)", "note": "Its cell has 83 Å², with an electrode strained by up to 5%. It has doubts on a distorted electrode.", "HSE06's edges on r²SCAN+rVV10's line-up": 2.74}]}, {"quantity": "the electron barrier at the top electrode, with the polarisation pointing away from it, in eV", "methods_and_checks": ["Each is a shorted, periodic stack at 0 K, relaxed in r²SCAN+rVV10 in VASP from one domain, with interfaces that the learned potential PET-MAD proposed. The other methods are single points on that structure. The electrodes are strained onto the film, by amounts and in cells that can differ between members. An alloy is one ordered arrangement. A stack with an electrode of pure Fe, Co or Ni has collinear spin, and any other has no spin, even if it's magnetic. A barrier is the distance from the Fermi level to the film's band edge, extrapolated to its outermost cations along the straight line of the electrostatic potential at its middle's atoms, whose slope is the field. In a polar (001) fluorite that line is fitted with a tail from each face, which falls to 31% a plane, so its field is the one that the middle would have without the faces' distortions. These ideal interfaces miss our marks against measured ones, which are rough, oxidised and full of defects. Our 52 barriers with HSE06's edges are a mean of 0.6 eV (28%) off, counting three that we couldn't calculate as wholly wrong, and their changes between electrodes 0.47 eV (94%), with 71% of signs right. In GaN the Fermi level always came out too near the valence band, by up to 1.2 eV. In our own tests, HSE06 in the whole stack differed from its edges alone by a mean of 0.15 eV, and by up to 0.7 (25%). An electrode twice as thick moved two stacks' barriers by up to 0.07 eV (3%), and Quantum ESPRESSO matched VASP's PBEsol barriers to a mean of 0.01 eV (under 1%). Faces of nearly the same energy can have very different barriers, and the search can miss a lower one. Between HfO₂, Hf₀.₅Zr₀.₅O₂ and ZrO₂ on one electrode, beyond the usual shift between those films, 30% of the barriers differed by over 0.25 eV (14% of their mean), and the worst by 2.5 eV, which can reverse the change on switching. So such a difference may come from the face that was found, and not from the film or electrode."], "members": [{"member": "Al(111)", "note": "Its cell has 28 Å², with an electrode strained by up to 1%. It has doubts on a distorted electrode and carriers that may spill into the film in r²SCAN+rVV10.", "r²SCAN+rVV10": 1.52, "PBEsol": 1.2, "LDA": 1.12, "RPBE": 1.35, "TASK": 2.02}, {"member": "Mo(110)", "note": "Its cell has 83 Å², with an electrode strained by up to 4%. It has doubts on a distorted electrode.", "r²SCAN+rVV10": 2.13, "PBEsol": 1.8, "LDA": 1.76, "RPBE": 1.92, "TASK": 2.61}, {"member": "Pt(111)", "note": "Its cell has 28 Å², with an electrode strained by up to 2%. ", "r²SCAN+rVV10": 2.25, "PBEsol": 1.88, "LDA": 1.85, "RPBE": 2.01, "TASK": 2.78}, {"member": "Ru(0001)", "note": "Its cell has 83 Å², with an electrode strained by up to 1%.", "r²SCAN+rVV10": 2.48, "PBEsol": 2.07, "LDA": 2.03, "RPBE": 2.21, "TASK": 3.04}, {"member": "Ti-ended TiN(111)", "note": "Its cell has 28 Å², with an electrode strained by up to 6%. It has doubts on a distorted electrode.", "r²SCAN+rVV10": 2.09, "PBEsol": 1.79, "LDA": 1.77, "RPBE": 1.91, "TASK": 2.53}, {"member": "W(110)", "note": "Its cell has 83 Å², with an electrode strained by up to 5%. It has doubts on a distorted electrode.", "r²SCAN+rVV10": 2.4, "PBEsol": 2.01, "LDA": 1.96, "RPBE": 2.15, "TASK": 2.97}], "agreement": {"all methods": {"on_each_member's_sign": {"agree": 6, "disagree": 0}, "on_each_pair's_order": {"agree": 14, "disagree": 0, "too_close_to_tell": 1}}, "PBEsol against r²SCAN+rVV10": {"on_each_member's_sign": {"agree": 6, "disagree": 0}, "on_each_pair's_order": {"agree": 14, "disagree": 0, "too_close_to_tell": 1}, "mean_difference": -0.353, "mean_absolute_difference_as_percent_of_the_mean_size": 16.5, "mean_absolute_difference_in_changes_between_members_as_percent_of_their_mean_size": 13.7}, "LDA against r²SCAN+rVV10": {"on_each_member's_sign": {"agree": 6, "disagree": 0}, "on_each_pair's_order": {"agree": 14, "disagree": 0, "too_close_to_tell": 1}, "mean_difference": -0.397, "mean_absolute_difference_as_percent_of_the_mean_size": 18.5, "mean_absolute_difference_in_changes_between_members_as_percent_of_their_mean_size": 14.7}, "RPBE against r²SCAN+rVV10": {"on_each_member's_sign": {"agree": 6, "disagree": 0}, "on_each_pair's_order": {"agree": 14, "disagree": 0, "too_close_to_tell": 1}, "mean_difference": -0.22, "mean_absolute_difference_as_percent_of_the_mean_size": 10.3, "mean_absolute_difference_in_changes_between_members_as_percent_of_their_mean_size": 12.6}, "TASK against r²SCAN+rVV10": {"on_each_member's_sign": {"agree": 6, "disagree": 0}, "on_each_pair's_order": {"agree": 14, "disagree": 0, "too_close_to_tell": 1}, "mean_difference": 0.513, "mean_absolute_difference_as_percent_of_the_mean_size": 23.9, "mean_absolute_difference_in_changes_between_members_as_percent_of_their_mean_size": 15.7}}}, {"quantity": "the upward polarisation in the film's middle, as a share of the bulk's at the same strain, after relaxing from the upward state", "methods_and_checks": ["Each is a shorted, periodic stack at 0 K, relaxed in r²SCAN+rVV10 in VASP from one domain, with interfaces that the learned potential PET-MAD proposed. The other methods are single points on that structure. The electrodes are strained onto the film, by amounts and in cells that can differ between members. An alloy is one ordered arrangement. A stack with an electrode of pure Fe, Co or Ni has collinear spin, and any other has no spin, even if it's magnetic. The barriers' changes on switching also miss our mark. Eight are a mean of 0.7 eV (130%) from measured ones, which is worse than guessing no change. SrRuO₃'s screening length on BaTiO₃ is 2.1 and 3.4 times two measured ones. An electrode twice as thick moved two stacks' changes by 0.05 eV (14 and 10%). Faces of nearly the same energy can have very different barriers, and the search can miss a lower one. Between HfO₂, Hf₀.₅Zr₀.₅O₂ and ZrO₂ on one electrode, beyond the usual shift between those films, 30% of the barriers differed by over 0.25 eV (14% of their mean), and the worst by 2.5 eV, which can reverse the change on switching. So such a difference may come from the face that was found, and not from the film or electrode."], "members": [{"member": "Al(111)", "note": "Its cell has 28 Å², with an electrode strained by up to 1%. It has doubts on a distorted electrode and carriers that may spill into the film in r²SCAN+rVV10.", "r²SCAN+rVV10": 0.96}, {"member": "Mo(110)", "note": "Its cell has 83 Å², with an electrode strained by up to 4%. It has doubts on a distorted electrode.", "r²SCAN+rVV10": 1.05}, {"member": "Pt(111)", "note": "Its cell has 28 Å², with an electrode strained by up to 2%. ", "r²SCAN+rVV10": 0.99}, {"member": "Ru(0001)", "note": "Its cell has 83 Å², with an electrode strained by up to 1%.", "r²SCAN+rVV10": 1.03}, {"member": "Ti-ended TiN(111)", "note": "Its cell has 28 Å², with an electrode strained by up to 6%. It has doubts on a distorted electrode.", "r²SCAN+rVV10": 1.07}, {"member": "W(110)", "note": "Its cell has 83 Å², with an electrode strained by up to 5%. It has doubts on a distorted electrode.", "r²SCAN+rVV10": 1.05}]}, {"quantity": "the downward polarisation in the film's middle, as a share of the bulk's at the same strain, after relaxing from the downward state", "methods_and_checks": ["Each is a shorted, periodic stack at 0 K, relaxed in r²SCAN+rVV10 in VASP from one domain, with interfaces that the learned potential PET-MAD proposed. The other methods are single points on that structure. The electrodes are strained onto the film, by amounts and in cells that can differ between members. An alloy is one ordered arrangement. A stack with an electrode of pure Fe, Co or Ni has collinear spin, and any other has no spin, even if it's magnetic. The barriers' changes on switching also miss our mark. Eight are a mean of 0.7 eV (130%) from measured ones, which is worse than guessing no change. SrRuO₃'s screening length on BaTiO₃ is 2.1 and 3.4 times two measured ones. An electrode twice as thick moved two stacks' changes by 0.05 eV (14 and 10%). Faces of nearly the same energy can have very different barriers, and the search can miss a lower one. Between HfO₂, Hf₀.₅Zr₀.₅O₂ and ZrO₂ on one electrode, beyond the usual shift between those films, 30% of the barriers differed by over 0.25 eV (14% of their mean), and the worst by 2.5 eV, which can reverse the change on switching. So such a difference may come from the face that was found, and not from the film or electrode."], "members": [{"member": "Al(111)", "note": "Its cell has 28 Å², with an electrode strained by up to 1%. It has doubts on a distorted electrode and carriers that may spill into the film in r²SCAN+rVV10.", "r²SCAN+rVV10": 0.97}, {"member": "Mo(110)", "note": "Its cell has 83 Å², with an electrode strained by up to 4%. It has doubts on a distorted electrode.", "r²SCAN+rVV10": 0.96}, {"member": "Pt(111)", "note": "Its cell has 28 Å², with an electrode strained by up to 2%. ", "r²SCAN+rVV10": 0.99}, {"member": "Ru(0001)", "note": "Its cell has 83 Å², with an electrode strained by up to 1%.", "r²SCAN+rVV10": 0.95}, {"member": "Ti-ended TiN(111)", "note": "Its cell has 28 Å², with an electrode strained by up to 6%. It has doubts on a distorted electrode.", "r²SCAN+rVV10": 0.98}, {"member": "W(110)", "note": "Its cell has 83 Å², with an electrode strained by up to 5%. It has doubts on a distorted electrode.", "r²SCAN+rVV10": 0.93}]}, {"quantity": "the top electrode's electron barrier with the polarisation pointing away from it, less that with it pointing towards it, in eV", "methods_and_checks": ["Each is a shorted, periodic stack at 0 K, relaxed in r²SCAN+rVV10 in VASP from one domain, with interfaces that the learned potential PET-MAD proposed. The other methods are single points on that structure. The electrodes are strained onto the film, by amounts and in cells that can differ between members. An alloy is one ordered arrangement. A stack with an electrode of pure Fe, Co or Ni has collinear spin, and any other has no spin, even if it's magnetic. A barrier is the distance from the Fermi level to the film's band edge, extrapolated to its outermost cations along the straight line of the electrostatic potential at its middle's atoms, whose slope is the field. In a polar (001) fluorite that line is fitted with a tail from each face, which falls to 31% a plane, so its field is the one that the middle would have without the faces' distortions. A cubic electrode on a perovskite starts from one registry in both polarities, and otherwise each polarity has its own lowest interfaces. A change in their bonding can outweigh the imperfect screening, and reverse the sign. The barriers' changes on switching also miss our mark. Eight are a mean of 0.7 eV (130%) from measured ones, which is worse than guessing no change. SrRuO₃'s screening length on BaTiO₃ is 2.1 and 3.4 times two measured ones. An electrode twice as thick moved two stacks' changes by 0.05 eV (14 and 10%). Faces of nearly the same energy can have very different barriers, and the search can miss a lower one. Between HfO₂, Hf₀.₅Zr₀.₅O₂ and ZrO₂ on one electrode, beyond the usual shift between those films, 30% of the barriers differed by over 0.25 eV (14% of their mean), and the worst by 2.5 eV, which can reverse the change on switching. So such a difference may come from the face that was found, and not from the film or electrode."], "members": [{"member": "Al(111)", "note": "Its cell has 28 Å², with an electrode strained by up to 1%. It has doubts on a distorted electrode and carriers that may spill into the film in r²SCAN+rVV10.", "r²SCAN+rVV10": 1.48, "PBEsol": 1.31, "LDA": 1.27, "RPBE": 1.38, "TASK": 1.7}, {"member": "Mo(110)", "note": "Its cell has 83 Å², with an electrode strained by up to 4%. It has doubts on a distorted electrode.", "r²SCAN+rVV10": 0.07, "RPBE": 0.07, "TASK": 0.1}, {"member": "Pt(111)", "note": "Its cell has 28 Å², with an electrode strained by up to 2%. "}, {"member": "Ru(0001)", "note": "Its cell has 83 Å², with an electrode strained by up to 1%.", "r²SCAN+rVV10": 0.51, "PBEsol": 0.41, "LDA": 0.41, "RPBE": 0.46, "TASK": 0.61}, {"member": "Ti-ended TiN(111)", "note": "Its cell has 28 Å², with an electrode strained by up to 6%. It has doubts on a distorted electrode.", "LDA": 0.07, "RPBE": 0.07, "TASK": 0.07}, {"member": "W(110)", "note": "Its cell has 83 Å², with an electrode strained by up to 5%. It has doubts on a distorted electrode.", "r²SCAN+rVV10": 0.47, "PBEsol": 0.37, "LDA": 0.36, "RPBE": 0.42}]}, {"quantity": "the top electrode's effective screening length, in Å", "methods_and_checks": ["Each is a shorted, periodic stack at 0 K, relaxed in r²SCAN+rVV10 in VASP from one domain, with interfaces that the learned potential PET-MAD proposed. The other methods are single points on that structure. The electrodes are strained onto the film, by amounts and in cells that can differ between members. An alloy is one ordered arrangement. A stack with an electrode of pure Fe, Co or Ni has collinear spin, and any other has no spin, even if it's magnetic. A barrier is the distance from the Fermi level to the film's band edge, extrapolated to its outermost cations along the straight line of the electrostatic potential at its middle's atoms, whose slope is the field. In a polar (001) fluorite that line is fitted with a tail from each face, which falls to 31% a plane, so its field is the one that the middle would have without the faces' distortions. The effective screening length is ε₀ times the barrier's change on switching, over the displacement field's. A cubic electrode on a perovskite starts from one registry in both polarities, and otherwise each polarity has its own lowest interfaces. A change in their bonding can outweigh the imperfect screening, and reverse the sign. The barriers' changes on switching also miss our mark. Eight are a mean of 0.7 eV (130%) from measured ones, which is worse than guessing no change. SrRuO₃'s screening length on BaTiO₃ is 2.1 and 3.4 times two measured ones. An electrode twice as thick moved two stacks' changes by 0.05 eV (14 and 10%). Faces of nearly the same energy can have very different barriers, and the search can miss a lower one. Between HfO₂, Hf₀.₅Zr₀.₅O₂ and ZrO₂ on one electrode, beyond the usual shift between those films, 30% of the barriers differed by over 0.25 eV (14% of their mean), and the worst by 2.5 eV, which can reverse the change on switching. So such a difference may come from the face that was found, and not from the film or electrode."], "members": [{"member": "Al(111)", "note": "Its cell has 28 Å², with an electrode strained by up to 1%. It has doubts on a distorted electrode and carriers that may spill into the film in r²SCAN+rVV10.", "r²SCAN+rVV10": 0.065}, {"member": "Mo(110)", "note": "Its cell has 83 Å², with an electrode strained by up to 4%. It has doubts on a distorted electrode.", "r²SCAN+rVV10": 0.003}, {"member": "Pt(111)", "note": "Its cell has 28 Å², with an electrode strained by up to 2%. "}, {"member": "Ru(0001)", "note": "Its cell has 83 Å², with an electrode strained by up to 1%.", "r²SCAN+rVV10": 0.022}, {"member": "Ti-ended TiN(111)", "note": "Its cell has 28 Å², with an electrode strained by up to 6%. It has doubts on a distorted electrode.", "r²SCAN+rVV10": 0.002}, {"member": "W(110)", "note": "Its cell has 83 Å², with an electrode strained by up to 5%. It has doubts on a distorted electrode.", "r²SCAN+rVV10": 0.02}]}, {"quantity": "the built-in voltage, as the top's electron barrier less the bottom's at no displacement field, in V", "methods_and_checks": ["Each is a shorted, periodic stack at 0 K, relaxed in r²SCAN+rVV10 in VASP from one domain, with interfaces that the learned potential PET-MAD proposed. The other methods are single points on that structure. The electrodes are strained onto the film, by amounts and in cells that can differ between members. An alloy is one ordered arrangement. A stack with an electrode of pure Fe, Co or Ni has collinear spin, and any other has no spin, even if it's magnetic. A barrier is the distance from the Fermi level to the film's band edge, extrapolated to its outermost cations along the straight line of the electrostatic potential at its middle's atoms, whose slope is the field. In a polar (001) fluorite that line is fitted with a tail from each face, which falls to 31% a plane, so its field is the one that the middle would have without the faces' distortions. The four built-in voltages that we checked against measurements were a mean of 1.3 V (about 190%) off, and two had the wrong sign. Faces of nearly the same energy can have very different barriers, and the search can miss a lower one. Between HfO₂, Hf₀.₅Zr₀.₅O₂ and ZrO₂ on one electrode, beyond the usual shift between those films, 30% of the barriers differed by over 0.25 eV (14% of their mean), and the worst by 2.5 eV, which can reverse the change on switching. So such a difference may come from the face that was found, and not from the film or electrode."], "members": [{"member": "Al(111)", "note": "Its cell has 28 Å², with an electrode strained by up to 1%. It has doubts on a distorted electrode and carriers that may spill into the film in r²SCAN+rVV10.", "r²SCAN+rVV10": -0.09, "PBEsol": -0.09, "LDA": -0.09, "RPBE": -0.08}, {"member": "Mo(110)", "note": "Its cell has 83 Å², with an electrode strained by up to 4%. It has doubts on a distorted electrode.", "r²SCAN+rVV10": 0.87, "PBEsol": 0.81, "LDA": 0.81, "RPBE": 0.81, "TASK": 0.98}, {"member": "Pt(111)", "note": "Its cell has 28 Å², with an electrode strained by up to 2%. "}, {"member": "Ru(0001)", "note": "Its cell has 83 Å², with an electrode strained by up to 1%.", "r²SCAN+rVV10": 0.68, "PBEsol": 0.6, "LDA": 0.61, "RPBE": 0.61, "TASK": 0.78}, {"member": "Ti-ended TiN(111)", "note": "Its cell has 28 Å², with an electrode strained by up to 6%. It has doubts on a distorted electrode.", "r²SCAN+rVV10": 0.88, "PBEsol": 0.83, "LDA": 0.84, "RPBE": 0.83, "TASK": 1.0}, {"member": "W(110)", "note": "Its cell has 83 Å², with an electrode strained by up to 5%. It has doubts on a distorted electrode.", "r²SCAN+rVV10": 1.0, "PBEsol": 0.91, "LDA": 0.91, "RPBE": 0.92, "TASK": 1.14}]}, {"quantity": "the energy polarised upwards less downwards, in J/m²", "methods_and_checks": ["Each is a shorted, periodic stack at 0 K, relaxed in r²SCAN+rVV10 in VASP from one domain, with interfaces that the learned potential PET-MAD proposed. The other methods are single points on that structure. The electrodes are strained onto the film, by amounts and in cells that can differ between members. An alloy is one ordered arrangement. A stack with an electrode of pure Fe, Co or Ni has collinear spin, and any other has no spin, even if it's magnetic. These energies have no measured values to be checked against. Faces of nearly the same energy can have very different barriers, and the search can miss a lower one. Between HfO₂, Hf₀.₅Zr₀.₅O₂ and ZrO₂ on one electrode, beyond the usual shift between those films, 30% of the barriers differed by over 0.25 eV (14% of their mean), and the worst by 2.5 eV, which can reverse the change on switching. So such a difference may come from the face that was found, and not from the film or electrode."], "members": [{"member": "Al(111)", "note": "Its cell has 28 Å², with an electrode strained by up to 1%. It has doubts on a distorted electrode and carriers that may spill into the film in r²SCAN+rVV10.", "r²SCAN+rVV10": 0.84, "PBEsol": 0.75, "LDA": 0.69, "RPBE": 0.78}, {"member": "Mo(110)", "note": "Its cell has 83 Å², with an electrode strained by up to 4%. It has doubts on a distorted electrode.", "r²SCAN+rVV10": -1.93, "PBEsol": -1.82, "LDA": -1.8, "RPBE": -1.78}, {"member": "Pt(111)", "note": "Its cell has 28 Å², with an electrode strained by up to 2%. ", "r²SCAN+rVV10": -1.37, "PBEsol": -1.26, "LDA": -1.5, "RPBE": -0.62}, {"member": "Ru(0001)", "note": "Its cell has 83 Å², with an electrode strained by up to 1%.", "r²SCAN+rVV10": -2.74, "PBEsol": -2.53, "LDA": -2.58, "RPBE": -2.38}, {"member": "Ti-ended TiN(111)", "note": "Its cell has 28 Å², with an electrode strained by up to 6%. It has doubts on a distorted electrode.", "r²SCAN+rVV10": -2.74, "PBEsol": -3.13, "LDA": -3.62, "RPBE": -2.05}, {"member": "W(110)", "note": "Its cell has 83 Å², with an electrode strained by up to 5%. It has doubts on a distorted electrode.", "r²SCAN+rVV10": -2.38, "PBEsol": -2.43, "LDA": -2.48, "RPBE": -2.06}], "agreement": {"margin": 0.03, "all methods": {"on_each_member's_sign": {"agree": 6, "disagree": 0}, "on_each_pair's_order": {"agree": 13, "disagree": 1, "too_close_to_tell": 1}}, "PBEsol against r²SCAN+rVV10": {"on_each_member's_sign": {"agree": 6, "disagree": 0}, "on_each_pair's_order": {"agree": 14, "disagree": 0, "too_close_to_tell": 1}, "mean_difference": -0.0167, "mean_absolute_difference_as_percent_of_the_mean_size": 8.0, "mean_absolute_difference_in_changes_between_members_as_percent_of_their_mean_size": 16.7}, "LDA against r²SCAN+rVV10": {"on_each_member's_sign": {"agree": 6, "disagree": 0}, "on_each_pair's_order": {"agree": 14, "disagree": 0, "too_close_to_tell": 1}, "mean_difference": -0.162, "mean_absolute_difference_as_percent_of_the_mean_size": 12.9, "mean_absolute_difference_in_changes_between_members_as_percent_of_their_mean_size": 27.0}, "RPBE against r²SCAN+rVV10": {"on_each_member's_sign": {"agree": 6, "disagree": 0}, "on_each_pair's_order": {"agree": 13, "disagree": 0, "too_close_to_tell": 2}, "mean_difference": 0.368, "mean_absolute_difference_as_percent_of_the_mean_size": 19.4, "mean_absolute_difference_in_changes_between_members_as_percent_of_their_mean_size": 25.4}}}, {"quantity": "the energy of the change, with the film polarised upwards, in eV for each atom or OH added, removed or replaced, against the gases' molecules", "methods_and_checks": ["Each is a shorted, periodic stack at 0 K, relaxed in r²SCAN+rVV10 in VASP from one domain, with interfaces that the learned potential PET-MAD proposed. The other methods are single points on that structure. The electrodes are strained onto the film, by amounts and in cells that can differ between members. An alloy is one ordered arrangement. A stack with an electrode of pure Fe, Co or Ni has collinear spin, and any other has no spin, even if it's magnetic. These energies have no measured values to be checked against. Faces of nearly the same energy can have very different barriers, and the search can miss a lower one. Between HfO₂, Hf₀.₅Zr₀.₅O₂ and ZrO₂ on one electrode, beyond the usual shift between those films, 30% of the barriers differed by over 0.25 eV (14% of their mean), and the worst by 2.5 eV, which can reverse the change on switching. So such a difference may come from the face that was found, and not from the film or electrode."], "members": [{"member": "Al(111)", "note": "Its cell has 28 Å², with an electrode strained by up to 1%. It has doubts on a distorted electrode and carriers that may spill into the film in r²SCAN+rVV10.", "r²SCAN+rVV10": -2.53, "PBEsol": -2.14, "LDA": -2.62, "RPBE": -1.73}, {"member": "Mo(110)", "note": "Its cell has 83 Å², with an electrode strained by up to 4%. It has doubts on a distorted electrode.", "r²SCAN+rVV10": -1.85, "PBEsol": -1.76, "LDA": -2.14, "RPBE": -1.16}, {"member": "Pt(111)", "note": "Its cell has 28 Å², with an electrode strained by up to 2%. ", "r²SCAN+rVV10": 0.65, "PBEsol": 0.59, "LDA": 0.25, "RPBE": 1.19}, {"member": "Ru(0001)", "note": "Its cell has 83 Å², with an electrode strained by up to 1%.", "r²SCAN+rVV10": -1.03, "PBEsol": -1.01, "LDA": -1.37, "RPBE": -0.4}, {"member": "Ti-ended TiN(111)", "note": "Its cell has 28 Å², with an electrode strained by up to 6%. It has doubts on a distorted electrode.", "r²SCAN+rVV10": -2.81, "PBEsol": -2.45, "LDA": -2.85, "RPBE": -1.88}, {"member": "W(110)", "note": "Its cell has 83 Å², with an electrode strained by up to 5%. It has doubts on a distorted electrode.", "r²SCAN+rVV10": -1.95, "PBEsol": -1.85, "LDA": -2.24, "RPBE": -1.22}], "agreement": {"all methods": {"on_each_member's_sign": {"agree": 6, "disagree": 0}, "on_each_pair's_order": {"agree": 15, "disagree": 0}}, "PBEsol against r²SCAN+rVV10": {"on_each_member's_sign": {"agree": 6, "disagree": 0}, "on_each_pair's_order": {"agree": 15, "disagree": 0}, "mean_difference": 0.15, "mean_absolute_difference_as_percent_of_the_mean_size": 9.4, "mean_absolute_difference_in_changes_between_members_as_percent_of_their_mean_size": 15.0}, "LDA against r²SCAN+rVV10": {"on_each_member's_sign": {"agree": 6, "disagree": 0}, "on_each_pair's_order": {"agree": 15, "disagree": 0}, "mean_difference": -0.242, "mean_absolute_difference_as_percent_of_the_mean_size": 13.4, "mean_absolute_difference_in_changes_between_members_as_percent_of_their_mean_size": 11.6}, "RPBE against r²SCAN+rVV10": {"on_each_member's_sign": {"agree": 6, "disagree": 0}, "on_each_pair's_order": {"agree": 15, "disagree": 0}, "mean_difference": 0.72, "mean_absolute_difference_as_percent_of_the_mean_size": 39.9, "mean_absolute_difference_in_changes_between_members_as_percent_of_their_mean_size": 11.4}}}, {"quantity": "the energy of the change, with the film polarised downwards, in eV for each atom or OH added, removed or replaced, against the gases' molecules", "methods_and_checks": ["Each is a shorted, periodic stack at 0 K, relaxed in r²SCAN+rVV10 in VASP from one domain, with interfaces that the learned potential PET-MAD proposed. The other methods are single points on that structure. The electrodes are strained onto the film, by amounts and in cells that can differ between members. An alloy is one ordered arrangement. A stack with an electrode of pure Fe, Co or Ni has collinear spin, and any other has no spin, even if it's magnetic. These energies have no measured values to be checked against. Faces of nearly the same energy can have very different barriers, and the search can miss a lower one. Between HfO₂, Hf₀.₅Zr₀.₅O₂ and ZrO₂ on one electrode, beyond the usual shift between those films, 30% of the barriers differed by over 0.25 eV (14% of their mean), and the worst by 2.5 eV, which can reverse the change on switching. So such a difference may come from the face that was found, and not from the film or electrode."], "members": [{"member": "Al(111)", "note": "Its cell has 28 Å², with an electrode strained by up to 1%. It has doubts on a distorted electrode and carriers that may spill into the film in r²SCAN+rVV10.", "r²SCAN+rVV10": -3.02, "PBEsol": -2.57, "LDA": -3.01, "RPBE": -2.18}, {"member": "Mo(110)", "note": "Its cell has 83 Å², with an electrode strained by up to 4%. It has doubts on a distorted electrode.", "r²SCAN+rVV10": -0.74, "PBEsol": -0.71, "LDA": -1.1, "RPBE": -0.13}, {"member": "Pt(111)", "note": "Its cell has 28 Å², with an electrode strained by up to 2%. ", "r²SCAN+rVV10": 1.44, "PBEsol": 1.32, "LDA": 1.11, "RPBE": 1.54}, {"member": "Ru(0001)", "note": "Its cell has 83 Å², with an electrode strained by up to 1%.", "r²SCAN+rVV10": 0.54, "PBEsol": 0.45, "LDA": 0.12, "RPBE": 0.97}, {"member": "Ti-ended TiN(111)", "note": "Its cell has 28 Å², with an electrode strained by up to 6%. It has doubts on a distorted electrode.", "r²SCAN+rVV10": -1.23, "PBEsol": -0.65, "LDA": -0.77, "RPBE": -0.71}, {"member": "W(110)", "note": "Its cell has 83 Å², with an electrode strained by up to 5%. It has doubts on a distorted electrode.", "r²SCAN+rVV10": -0.59, "PBEsol": -0.46, "LDA": -0.81, "RPBE": -0.03}], "agreement": {"all methods": {"on_each_member's_sign": {"agree": 5, "disagree": 0, "too_close_to_tell": 1}, "on_each_pair's_order": {"agree": 13, "disagree": 1, "too_close_to_tell": 1}}, "PBEsol against r²SCAN+rVV10": {"on_each_member's_sign": {"agree": 6, "disagree": 0}, "on_each_pair's_order": {"agree": 14, "disagree": 1}, "mean_difference": 0.163, "mean_absolute_difference_as_percent_of_the_mean_size": 18.5, "mean_absolute_difference_in_changes_between_members_as_percent_of_their_mean_size": 18.8}, "LDA against r²SCAN+rVV10": {"on_each_member's_sign": {"agree": 6, "disagree": 0}, "on_each_pair's_order": {"agree": 13, "disagree": 1, "too_close_to_tell": 1}, "mean_difference": -0.143, "mean_absolute_difference_as_percent_of_the_mean_size": 23.8, "mean_absolute_difference_in_changes_between_members_as_percent_of_their_mean_size": 20.2}, "RPBE against r²SCAN+rVV10": {"on_each_member's_sign": {"agree": 5, "disagree": 0, "too_close_to_tell": 1}, "on_each_pair's_order": {"agree": 15, "disagree": 0}, "mean_difference": 0.51, "mean_absolute_difference_as_percent_of_the_mean_size": 40.5, "mean_absolute_difference_in_changes_between_members_as_percent_of_their_mean_size": 15.4}}}]}